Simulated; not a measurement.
{"defect": "interstitial C", "place": "1.1 Å into the amorphous InGaZn₄O₇ from interface 2, amorphous InGaZn₄O₇ over amorphous HfO₂", "stack": "amorphous HfO₂ on amorphous InGaZn₄O₇", "series": ["interstitial C in a stack of amorphous HfO₂ on amorphous InGaZn₄O₇, by its depth at interface 2, amorphous InGaZn₄O₇ over amorphous HfO₂"], "model": "The clean cell has 263 atoms and is 11.0 × 11.0 Å in the plane. It repeats 14 Å of amorphous InGaZn₄O₇ and 12 Å of amorphous HfO₂, with no vacuum. The periodic stack has 14 Å of amorphous InGaZn₄O₇ and 12 Å of amorphous HfO₂, with two abrupt interfaces and no hydrogen. Both glasses were melted and quenched together, with walls to keep their cations from mixing, on the learned potential NEP89, and then annealed on the learned potential PET-MAD, while a restraint kept the layers from polarising along the normal. This one was chosen from 10 that r²SCAN relaxed, by their energies, gaps, built-in fields and odd coordinations. r²SCAN aged it by keeping whichever of 560 local disturbances lowered it, and relaxed its atoms and its period at a fixed area. It is one model of many possible local structures.", "method": "Plane-wave PAW DFT in our DFT code, with waves that fade out about a cutoff of 510 eV and end at 561, the one k-point (¼, ¼, ¼) and 0.01 eV of Gaussian smearing. The meta-GGA r²SCAN and the screened hybrid HSE06 each relaxed all the atoms, at a fixed lattice. The learned potential PET-MAD, which knows no charge, relaxed 80 starts near this site and proposed 32 forms. Rough neutral single points, and then the relaxed states' orbitals, suggested which charges could be stable with the Fermi level between about -0.3 and 4.1 eV on HSE06's scale below. No charge past ±4 was tried, nor past ±2 in a cell that differs from the clean one only by an O atom or an added H. r²SCAN relaxed the likeliest forms, and some that were built by rule, with the charge +4, +3, +2, +1, 0 or −1. In each charge that it held, it also relaxed any new form among the lowest two that another learned potential found from those forms and 32 or more distortions. That search had two rounds, whose starts and forms are counted together, repeats included. The second had more and other distortions, and handed up to twice as many forms to r²SCAN. In the end, in the model of the images, one Gaussian and its dipole were replaced, unless that gave a lower energy, by three Gaussian charges of either sign, at the defect's centre and 4 Å above and below it, which add up to its own and are fitted to the far atoms' potential. The forms were then ranked again. HSE06 relaxed the lowest of them and further starts, with the charge +4, +3, +2, +1 or 0. Each charge's lowest state was then solved again, in every functional, with a free spin and a search for lower electronic states. A charge counts only if it stays at the defect. Its periodic images are removed by this study's own solution of Komsa and Pasquarello's model, with a Gaussian charge and a fitted dipole between layers of calculated permittivity, lined up at the far atoms. As a check, HSE06 relaxed each state again in a cell of twice the area, without that search. A layer's band edges are calculated apart, in the same functional on a k-mesh, and lined up by the potential at its inner atoms. They are the bulk material's, and lack a thin layer's confinement, though a monolayer's are those of the lone sheet. A crystal's have r²SCAN's shift from spin–orbit coupling, which nothing else has, and a glass's lie in the tails of its bands. No energy has vibrations or temperature.", "known_errors": "Against 10 measured levels of dangling bonds at Si and SiC under SiO₂, HSE06 was 0.58 eV off on average (28% of the gap). That failed our check, as it did no better between like cases than predicting no change. On Si its +1/0 levels were on average 0.31 eV too low (28%), and its 0/−1 levels 0.13 eV too high (12%). On SiC those of a C adatom over a second-layer C, which may not be the measured centre, were 2.01 eV too high (62%). Against 46 measured levels of main-group defects in bulk crystals, placed in the middle of such stacks' channels, HSE06 gave a value for 43, and was 0.13 eV off on average (7% of the gap). That missed our marks, but beat predicting no change between like cases. Against 24 measured levels of transition metals placed likewise, HSE06 was 0.18 eV off on average (13% of the gap). That passed our check. Against 9 measured levels in insulators, which are less surely assigned, HSE06 gave a value for 7, and was 0.54 eV off on average (8% of the insulator's calculated gap), mostly too low. That missed our marks, but beat predicting no change between like cases. Against 36 measured valence offsets at insulators, HSE06 was 0.73 eV off on average (36% of their size), mostly too low. That missed our marks, but beat predicting no change between like cases. HSE06's isotropic hyperfine couplings were a median of 22% from 9 measured ones. That missed our marks, but beat predicting no change between like cases. A 4×4 k-mesh moved r²SCAN's formation energies of seven defects by up to 0.03 eV (about 1%) in a stack on Si that is 12 Å wide, and a Si vacancy's by 0.18 eV (about 5%) in one of 11 Å. The search for forms had one round unless the method says two, and it can miss a lower one, above all in a glass. After one round, a harder search put some charge over 0.1 eV lower in r²SCAN in 18 of 70 random defects, by 0.55 eV on average (19% of those formation energies) and up to 1.3. After two, a third round did so in 8 of 50 others, by 0.47 eV on average (23% of those formation energies) and up to 1.0. A state with fewer than two unpaired electrons had our DFT code's light search for lower electronic states, and its standard one lowered none of 180 such states. In 139 defects, VASP's r²SCAN levels on the same structures differed by 0.02 eV on average (0.8% of the first layer's HSE06 gap).", "notes": ["In HSE06 these atoms have left their sites in the clean stack, by up to 2.4 Å: in charge +1, Zn45; in charge 0, Zn45 and O249. The energies and levels of such a charge include that rearrangement.", "In charge +2 the atoms ended in different forms in HSE06 and r²SCAN, so part of their difference is one of structure.", "In HSE06's charge 0 the stack has rebonded well beyond the defect, and an atom over 5 Å away has moved by over 1 Å. Its energy and levels include that rearrangement.", "In HSE06's charge +1 and 0 the added atom has pushed one of the stack's own over 2 Å away. The place given is the added atom's, and the trap may lie several Å from it.", "A cell of twice the area moves HSE06's energy of charge 0 by -0.18 eV, so the values aren't converged to better than that.", "In a cell of twice the area, charge +1 relaxed to other bonds, which is part of its change there.", "In HSE06's charge +4 the atoms that have moved or rebonded reach nearly or right across the cell, so that form may need its own periodic images. ", "A level within about 1 eV of an edge of amorphous InGaZn₄O₇ may be that of a carrier which the glass traps by itself, beside the defect.", "In charge +4 it lies 1.1 Å into the amorphous HfO₂ from interface 2, amorphous InGaZn₄O₇ over amorphous HfO₂.", "In charge +3 it lies 0.8 Å into the amorphous HfO₂ from interface 2, amorphous InGaZn₄O₇ over amorphous HfO₂.", "In charge +2 it lies 0.4 Å into the amorphous HfO₂ from interface 2, amorphous InGaZn₄O₇ over amorphous HfO₂.", "At a level outside the gap of amorphous InGaZn₄O₇, one of the two charges would in time give its carrier to those bands. It stays at the defect here, since this thin cell's gap is wider or its own atoms hold it."], "conventions": "Edges, levels and orbitals count from each functional's own valence edge of amorphous InGaZn₄O₇, where that layer comes nearest to the defect. A formation energy has the Fermi level there, and exchanges atoms with graphite. A solid element has its r²SCAN structure, a dense k-mesh, and no spin unless it's Cr, Mn, Fe, Co or Ni. Atoms keep their numbers in the clean stack. The near atoms' places count from the defect's centre, with z across the layers. Each is at its periodic image nearest that, so a bond may cross the cell's edge. An IAO charge is an atom's charge in our DFT code's intrinsic atomic orbitals. A distortion includes any shift of whole layers against each other, which so small a cell can exaggerate.", "band_edges_eV": {"HSE06": {"amorphous InGaZn₄O₇": {"valence": 0.0, "conduction": 2.47}, "amorphous HfO₂": {"valence": -0.02, "conduction": 5.53}}, "HISS": {"amorphous InGaZn₄O₇": {"valence": 0.0, "conduction": 3.4}, "amorphous HfO₂": {"valence": -0.05, "conduction": 6.3}}, "TASK": {"amorphous InGaZn₄O₇": {"valence": 0.0, "conduction": 2.25}, "amorphous HfO₂": {"valence": -0.2, "conduction": 5.11}}, "r²SCAN": {"amorphous InGaZn₄O₇": {"valence": 0.0, "conduction": 1.32}, "amorphous HfO₂": {"valence": -0.13, "conduction": 4.31}}}, "lowest held charges as the Fermi level rises through the gap of amorphous InGaZn₄O₇": {"HSE06": ["+4"], "HISS": ["+4"], "TASK": ["+4", "+2"], "r²SCAN": ["+4"]}, "charge_transition_levels": [{"charges": "+4/+3", "eV": {"HSE06": 3.74, "HISS": 4.23, "TASK": 3.04, "r²SCAN": 2.75}, "against amorphous InGaZn₄O₇": {"over the conduction edge": ["HSE06", "HISS", "TASK", "r²SCAN"]}, "in_HSE06": {"both_charges_can_be_the_lowest": false, "mass_weighted_distortion_angstrom_root_u": 18.0, "note": "The two charges differ in their bonds, so the distortion and any relaxation energy include that rebonding, which may have a barrier.", "from the edges of amorphous InGaZn₄O₇, eV": {"over_valence": 3.74, "under_conduction": -1.27}, "from the edges of amorphous HfO₂, eV": {"over_valence": 3.76, "under_conduction": 1.79}, "at the fixed atoms of charge +3": {"vertical_level_eV": 1.06, "relaxation_energy_eV": 2.68}}}, {"charges": "+4/+2", "eV": {"HSE06": 2.89, "HISS": 3.42, "TASK": 2.02, "r²SCAN": 1.94}, "against amorphous InGaZn₄O₇": {"over the conduction edge": ["HSE06", "HISS", "r²SCAN"], "in the gap": ["TASK"]}, "in_HSE06": {"both_charges_can_be_the_lowest": true, "mass_weighted_distortion_angstrom_root_u": 19.7, "note": "The two charges differ in their bonds, so the distortion and any relaxation energy include that rebonding, which may have a barrier.", "from the edges of amorphous InGaZn₄O₇, eV": {"over_valence": 2.89, "under_conduction": -0.42}, "from the edges of amorphous HfO₂, eV": {"over_valence": 2.91, "under_conduction": 2.64}}}, {"charges": "+3/+2", "eV": {"HSE06": 2.04, "HISS": 2.6, "TASK": 1.0, "r²SCAN": 1.12}, "against amorphous InGaZn₄O₇": {"in the gap": ["HSE06", "HISS", "TASK", "r²SCAN"]}, "in_HSE06": {"both_charges_can_be_the_lowest": false, "mass_weighted_distortion_angstrom_root_u": 11.3, "note": "The two charges differ in their bonds, so the distortion and any relaxation energy include that rebonding, which may have a barrier.", "from the edges of amorphous InGaZn₄O₇, eV": {"over_valence": 2.04, "under_conduction": 0.43}, "from the edges of amorphous HfO₂, eV": {"over_valence": 2.06, "under_conduction": 3.49}, "at the fixed atoms of charge +2": {"vertical_level_eV": -0.16, "relaxation_energy_eV": 2.2}, "eV in a cell of twice the area": 2.12}}, {"charges": "+2/+1", "eV": {"HSE06": 4.24, "HISS": 4.67, "TASK": 3.43, "r²SCAN": 3.18}, "against amorphous InGaZn₄O₇": {"over the conduction edge": ["HSE06", "HISS", "TASK", "r²SCAN"]}, "in_HSE06": {"both_charges_can_be_the_lowest": false, "mass_weighted_distortion_angstrom_root_u": 27.5, "note": "The two charges differ in their bonds, so the distortion and any relaxation energy include that rebonding, which may have a barrier.", "from the edges of amorphous InGaZn₄O₇, eV": {"over_valence": 4.24, "under_conduction": -1.77}, "from the edges of amorphous HfO₂, eV": {"over_valence": 4.26, "under_conduction": 1.29}, "at the fixed atoms of charge +1": {"vertical_level_eV": 0.56, "relaxation_energy_eV": 3.68}, "eV in a cell of twice the area": 4.38}}, {"charges": "+2/0", "eV": {"HSE06": 3.13, "HISS": 3.71, "TASK": 2.45, "r²SCAN": 2.21}, "against amorphous InGaZn₄O₇": {"over the conduction edge": ["HSE06", "HISS", "TASK", "r²SCAN"]}, "in_HSE06": {"both_charges_can_be_the_lowest": true, "mass_weighted_distortion_angstrom_root_u": 36.8, "note": "The two charges differ in their bonds, so the distortion and any relaxation energy include that rebonding, which may have a barrier.", "from the edges of amorphous InGaZn₄O₇, eV": {"over_valence": 3.13, "under_conduction": -0.66}, "from the edges of amorphous HfO₂, eV": {"over_valence": 3.15, "under_conduction": 2.4}, "eV in a cell of twice the area": 3.07}}, {"charges": "+1/0", "eV": {"HSE06": 2.02, "HISS": 2.75, "TASK": 1.47, "r²SCAN": 1.24}, "against amorphous InGaZn₄O₇": {"in the gap": ["HSE06", "HISS", "TASK", "r²SCAN"]}, "in_HSE06": {"both_charges_can_be_the_lowest": false, "mass_weighted_distortion_angstrom_root_u": 24.6, "note": "The two charges differ in their bonds, so the distortion and any relaxation energy include that rebonding, which may have a barrier.", "from the edges of amorphous InGaZn₄O₇, eV": {"over_valence": 2.02, "under_conduction": 0.46}, "from the edges of amorphous HfO₂, eV": {"over_valence": 2.04, "under_conduction": 3.52}, "at the fixed atoms of charge 0": {"vertical_level_eV": 0.58, "relaxation_energy_eV": 1.44}, "eV in a cell of twice the area": 1.76}}], "U = E(q+1) + E(q−1) − 2E(q), in eV, by q": {"+3": {"HSE06": -1.7, "HISS": -1.63, "TASK": -2.04, "r²SCAN": -1.63}, "+2": {"HSE06": 2.2, "HISS": 2.07, "TASK": 2.43, "r²SCAN": 2.06}, "+1": {"HSE06": -2.22, "HISS": -1.92, "TASK": -1.96, "r²SCAN": -1.94}}, "charge_states": [{"charge": "+4", "formation_energy_eV": {"HSE06": -8.88, "HISS": -10.92, "r²SCAN": -5.13}, "in_HSE06": {"net_spin_moment_mu_B": 0, "atoms": [{"atom": "C264", "bonds_angstrom": {"O255": 1.224, "O108": 1.282, "O242": 1.318}, "bond_angles_degrees": [114.2, 116.1, 129.6], "iao_charge": 0.75}, {"atom": "Zn37", "bonds_angstrom": {"O117": 1.986, "O137": 2.019, "O220": 2.024, "O127": 2.034}, "bond_angles_degrees": [101.1, 102.1, 103.9, 111.2, 113.5, 122.5], "iao_charge": 1.49, "iao_charge_in_the_clean_stack": 1.5}, {"atom": "O210", "bonds_angstrom": {"Hf175": 1.963, "Hf182": 2.13, "Hf158": 2.294}, "bond_angles_degrees": [93.9, 103.6, 146.2], "iao_charge": -0.78, "iao_charge_in_the_clean_stack": -0.84}, {"atom": "Zn45", "bonds_angstrom": {"O198": 1.947, "O257": 2.007, "O222": 2.065, "O249": 2.108}, "bond_angles_degrees": [87.5, 109.4, 109.8, 111.8, 114.0, 122.9], "iao_charge": 1.47, "iao_charge_in_the_clean_stack": 1.5}, {"atom": "O242", "bonds_angstrom": {"C264": 1.318, "Hf179": 2.153, "Hf147": 2.389, "In17": 2.48}, "bond_angles_degrees": [82.1, 103.4, 105.8, 110.6, 117.7, 127.6], "iao_charge": -0.55, "iao_charge_in_the_clean_stack": -0.9}, {"atom": "Zn54", "bonds_angstrom": {"O260": 1.864, "O69": 2.039, "O99": 2.095, "O206": 2.208}, "bond_angles_degrees": [76.8, 78.4, 101.0, 118.5, 137.4, 146.8], "iao_charge": 1.51, "iao_charge_in_the_clean_stack": 1.54}, {"atom": "O255", "bonds_angstrom": {"C264": 1.224, "Hf151": 2.172}, "bond_angles_degrees": [138.6], "iao_charge": -0.46, "iao_charge_in_the_clean_stack": -0.86}, {"atom": "Zn60", "bonds_angstrom": {"O208": 1.865, "O252": 1.886, "O74": 2.134}, "bond_angles_degrees": [99.3, 107.2, 151.3], "iao_charge": 1.47, "iao_charge_in_the_clean_stack": 1.48}], "new_bonds_angstrom": {"In17–O99": 2.4, "Zn45–O222": 2.07, "Zn60–O74": 2.13, "O94–Hf173": 2.42, "O108–C264": 1.28, "O115–Hf177": 2.1, "Hf151–O231": 2.32, "Hf158–O210": 2.29, "Hf171–O227": 2.27, "Hf179–O198": 2.43, "O242–C264": 1.32, "O255–C264": 1.22}, "broken_bonds_angstrom": {"Zn37–O210": 3.18, "Zn45–O242": 3.1, "Zn54–O255": 2.85, "Zn60–O222": 2.99, "Zn60–O223": 2.69, "O70–Hf157": 3.31, "O94–Hf178": 3.25, "Hf147–O255": 3.13, "Hf150–O196": 2.99, "Hf161–O251": 2.88, "Hf177–O260": 3.48}, "largest_move_of_a_host_atom_angstrom": {"within 5 Å": 1.08, "beyond": 0.93}, "included_correction_for_periodic_images_eV": 1.09, "near_atoms_angstrom": {"O257": [-0.05, -0.92, -0.08], "Zn45": [1.42, 0.11, 0.82], "In18": [-1.77, 0.12, 0.62], "O108": [0.5, -0.02, -2.45], "C264": [0.59, 1.21, -2.14], "O249": [1.06, 2.19, 0.95], "O222": [0.86, -0.8, 2.59], "Zn41": [0.36, -2.6, 1.1], "Hf183": [0.03, -2.18, -1.89], "O263": [-2.45, 0.91, -1.27], "O255": [-0.27, 2.08, -2.12], "O242": [1.82, 1.61, -1.86], "O198": [3.15, -0.19, -0.02], "O197": [-3.03, -1.37, -0.06], "O244": [1.2, -3.21, -0.57], "O252": [-2.79, -0.3, 2.58], "Zn65": [0.41, 0.73, 3.72], "Hf179": [3.25, 0.11, -2.43], "In17": [2.52, 3.29, -0.18], "Hf151": [-2.34, 2.33, -2.73], "Zn60": [-1.82, -1.41, 3.77], "O260": [-1.93, 4.19, -1.87], "O74": [-0.92, 0.1, 4.98], "O99": [1.45, 4.62, -1.87], "Hf147": [2.28, 3.41, -3.36], "Zn54": [-0.43, 4.86, -2.76], "O208": [-1.55, -3.04, 4.63], "O69": [0.82, 4.68, -4.36], "O206": [-1.38, -4.78, -4.22], "Hf158": [2.16, 3.07, -9.21], "Hf182": [2.48, 0.19, -10.66], "O137": [2.86, -0.35, 10.84], "O210": [1.96, 2.16, -11.31], "O220": [2.22, 2.66, 12.13], "Zn37": [2.25, 0.67, 12.47], "O127": [0.41, -0.13, 12.77], "O117": [3.3, -0.14, -12.61], "Hf175": [2.39, 3.65, -12.5]}}, "higher_forms_without_the_electronic_search": {"r²SCAN": [{"eV_higher": 0.12, "net_spin_moment_mu_B": 0, "new_bonds_angstrom": {"In17–O99": 2.42, "Zn45–O222": 2.17, "O82–Hf152": 2.41, "O88–Hf147": 2.06, "O94–Hf173": 2.16, "O108–C264": 1.33, "O115–Hf177": 2.06, "O141–Hf171": 2.29, "Hf147–O247": 2.24, "Hf151–O231": 2.39, "Hf151–O248": 2.74, "Hf158–O210": 2.31, "Hf171–O227": 2.07, "Hf180–O214": 2.51, "O242–C264": 1.31, "O255–C264": 1.22}, "broken_bonds_angstrom": {"Zn37–O210": 3.21, "Zn45–O242": 2.76, "Zn54–O255": 2.8, "Zn60–O222": 2.77, "O70–Hf157": 3.4, "O94–Hf178": 3.55, "Hf147–O224": 3.69, "Hf147–O229": 3.49, "Hf147–O242": 3.83, "Hf147–O255": 4.17, "Hf150–O196": 2.93, "Hf161–O251": 2.9, "Hf168–O218": 3.16, "Hf171–O247": 3.04, "Hf177–O260": 3.51}}, {"eV_higher": 0.24, "net_spin_moment_mu_B": 0, "new_bonds_angstrom": {"Zn60–O74": 2.14, "O108–C264": 1.27, "O115–Hf177": 2.08, "Hf151–O231": 2.26, "Hf158–O210": 2.26, "Hf177–O187": 2.49, "Hf179–O198": 2.36, "O255–C264": 1.28, "O263–C264": 1.31}, "broken_bonds_angstrom": {"Zn37–O210": 3.16, "Zn54–O255": 2.97, "Zn60–O223": 2.57, "O70–Hf153": 2.92, "O70–Hf157": 3.0, "O108–Hf179": 3.18, "Hf150–O196": 2.91, "Hf177–O248": 3.4, "Hf177–O260": 3.86, "Hf178–O237": 3.09}}, {"eV_higher": 0.58, "net_spin_moment_mu_B": 0, "new_bonds_angstrom": {"Zn41–Zn45": 2.69, "Zn45–O222": 1.98, "O115–Hf177": 2.1, "Hf151–O231": 2.28, "Hf158–O210": 2.31, "Hf171–O227": 2.32, "Hf180–O214": 2.56, "O242–C264": 1.34, "O249–C264": 1.31, "O255–C264": 1.22}, "broken_bonds_angstrom": {"Zn23–O249": 3.05, "Zn37–O210": 3.16, "Zn41–O222": 2.58, "Zn41–O257": 2.39, "Zn45–O242": 3.59, "Zn45–O249": 3.25, "Zn54–O255": 3.07, "Zn60–O222": 2.51, "Zn63–O215": 3.08, "O70–Hf157": 3.28, "O94–Hf178": 3.17, "Hf147–O255": 3.29, "Hf150–O196": 2.99, "Hf177–O260": 3.61}}, {"eV_higher": 0.87, "net_spin_moment_mu_B": 0, "new_bonds_angstrom": {"Zn41–Zn45": 2.67, "Zn45–O222": 1.96, "Hf171–O227": 2.41, "O242–C264": 1.33, "O249–C264": 1.3, "O255–C264": 1.23}, "broken_bonds_angstrom": {"In16–O216": 2.73, "Zn23–O249": 3.03, "Zn41–O222": 2.51, "Zn45–O242": 3.53, "Zn45–O249": 3.19, "Zn54–O255": 2.92, "Zn60–O222": 2.7, "Zn60–O223": 2.51, "Zn63–O215": 2.9, "O94–Hf178": 3.1, "Hf147–O255": 3.13}}]}}, {"charge": "+3", "formation_energy_eV": {"HSE06": -5.14, "HISS": -6.69, "r²SCAN": -2.38}, "in_HSE06": {"net_spin_moment_mu_B": 1, "atoms": [{"atom": "C264", "bonds_angstrom": {"O255": 1.308, "O108": 1.386, "O242": 1.392}, "bond_angles_degrees": [106.6, 108.7, 122.1], "iao_charge": 0.46}, {"atom": "Zn45", "bonds_angstrom": {"O198": 1.933, "O257": 2.009, "O249": 2.098, "O222": 2.113}, "bond_angles_degrees": [86.0, 109.0, 110.6, 114.2, 117.5, 117.8], "iao_charge": 1.47, "iao_charge_in_the_clean_stack": 1.5}, {"atom": "O242", "bonds_angstrom": {"C264": 1.392, "Hf179": 2.136, "In17": 2.297, "Hf147": 2.331}, "bond_angles_degrees": [88.3, 103.7, 104.7, 105.1, 123.0, 125.6], "iao_charge": -0.57, "iao_charge_in_the_clean_stack": -0.9}, {"atom": "Zn54", "bonds_angstrom": {"O260": 1.951, "O99": 1.986, "O69": 2.066, "O206": 2.089}, "bond_angles_degrees": [78.5, 78.9, 84.3, 122.1, 135.3, 140.4], "iao_charge": 1.51, "iao_charge_in_the_clean_stack": 1.54}, {"atom": "O255", "bonds_angstrom": {"C264": 1.308, "Hf151": 2.082, "Hf147": 2.735}, "bond_angles_degrees": [88.6, 129.0, 133.1], "iao_charge": -0.56, "iao_charge_in_the_clean_stack": -0.86}, {"atom": "Zn60", "bonds_angstrom": {"O208": 1.877, "O252": 1.885, "O223": 2.179}, "bond_angles_degrees": [87.9, 100.4, 160.1], "iao_charge": 1.47, "iao_charge_in_the_clean_stack": 1.48}, {"atom": "O222", "bonds_angstrom": {"Ga5": 1.903, "Zn65": 1.967, "Zn45": 2.113, "Zn41": 2.297}, "bond_angles_degrees": [82.2, 84.7, 100.6, 110.6, 133.0, 153.4], "iao_charge": -1.17, "iao_charge_in_the_clean_stack": -1.16}], "new_bonds_angstrom": {"Zn45–O222": 2.11, "O108–C264": 1.39, "Hf171–O227": 2.58, "Hf179–O198": 2.54, "O242–C264": 1.39, "O255–C264": 1.31}, "broken_bonds_angstrom": {"Zn45–O242": 2.99, "Zn54–O255": 2.96, "Zn60–O222": 2.93}, "largest_move_of_a_host_atom_angstrom": {"within 5 Å": 0.92, "beyond": 0.39}, "hirshfeld_spins": {"C264": 0.5, "O255": 0.13, "O108": 0.09, "O242": 0.08}, "hyperfine_couplings_MHz": [{"atom": "C264", "isotope": "C-13", "isotropic": 444.0, "principal_values": [381.3, 382.8, 567.8]}, {"atom": "O255", "isotope": "O-17", "isotropic": -37.7, "principal_values": [-79.6, -17.3, -16.3]}, {"atom": "O108", "isotope": "O-17", "isotropic": -40.4, "principal_values": [-69.2, -26.4, -25.7]}, {"atom": "O242", "isotope": "O-17", "isotropic": -43.1, "principal_values": [-66.0, -32.0, -31.3]}], "localised_orbitals": [{"eV": 1.63, "spin": "up", "filling": 1.0, "share_on_the_near_atoms": 0.93, "largest_shares": {"C264": 0.44, "O255": 0.17, "O108": 0.11, "O242": 0.09}}], "included_correction_for_periodic_images_eV": 0.48, "near_atoms_angstrom": {"O257": [-0.1, -0.9, -0.06], "Zn45": [1.37, 0.16, 0.8], "In18": [-1.78, 0.24, 0.53], "C264": [0.56, 1.24, -1.82], "O108": [0.67, 0.02, -2.46], "O249": [1.07, 2.22, 1.04], "Zn41": [0.34, -2.53, 1.14], "Hf183": [0.05, -2.09, -1.88], "O222": [0.84, -0.82, 2.59], "O263": [-2.49, 1.09, -1.31], "O242": [1.85, 1.74, -1.69], "O198": [3.13, -0.19, 0.07], "O255": [-0.21, 2.2, -2.27], "O197": [-3.02, -1.28, -0.15], "O244": [1.19, -3.15, -0.53], "O252": [-2.77, -0.28, 2.51], "O223": [-1.41, -3.01, 1.8], "Zn65": [0.37, 0.72, 3.73], "Hf179": [3.12, 0.19, -2.44], "In17": [2.55, 3.28, -0.13], "Zn60": [-1.84, -1.64, 3.44], "Hf151": [-2.17, 2.23, -2.98], "Ga5": [1.67, -2.18, 3.63], "Hf147": [2.01, 3.41, -3.31], "O99": [1.2, 4.79, -1.91], "O260": [-2.35, 4.34, -2.6], "O208": [-1.51, -3.05, 4.62], "Zn54": [-0.56, 5.09, -2.78], "O69": [0.64, 4.69, -4.41], "O206": [-1.44, -4.7, -4.24]}}, "change of HSE06's formation energy in a cell of twice the area, eV": -0.15, "higher_forms_without_the_electronic_search": {"r²SCAN": [{"eV_higher": 0.4, "net_spin_moment_mu_B": 1, "new_bonds_angstrom": {"Zn45–O222": 2.08, "Zn60–O74": 2.16, "Hf151–O231": 2.63, "Hf171–O227": 2.38, "O242–C264": 1.28, "O255–C264": 1.22}, "broken_bonds_angstrom": {"Zn45–O242": 3.07, "Zn54–O255": 2.77, "Zn60–O222": 2.83, "Zn60–O223": 2.61, "O94–Hf178": 3.12, "Hf147–O255": 2.9}}, {"eV_higher": 0.45, "net_spin_moment_mu_B": 1, "new_bonds_angstrom": {"Zn45–O222": 1.98, "Hf171–O227": 2.48, "O242–C264": 1.39, "O249–C264": 1.41, "O255–C264": 1.31}, "broken_bonds_angstrom": {"Zn23–O249": 3.05, "Zn41–O222": 2.48, "Zn45–O242": 3.38, "Zn45–O249": 3.09, "Zn54–O255": 2.67, "Zn60–O222": 2.77, "Zn63–O215": 2.79, "O94–Hf178": 3.08, "Hf147–O255": 2.91}}]}}, {"charge": "+2", "formation_energy_eV": {"HSE06": -3.1, "HISS": -4.09, "r²SCAN": -1.26}, "in_HSE06": {"net_spin_moment_mu_B": 0, "atoms": [{"atom": "C264", "bonds_angstrom": {"O255": 1.244, "O242": 1.359, "Zn45": 2.097}, "bond_angles_degrees": [92.7, 111.6, 153.3], "iao_charge": 0.11}, {"atom": "Zn45", "bonds_angstrom": {"O198": 1.938, "O257": 1.969, "C264": 2.097, "O249": 2.15}, "bond_angles_degrees": [77.6, 96.3, 107.8, 116.0, 116.2, 133.2], "iao_charge": 1.46, "iao_charge_in_the_clean_stack": 1.5}, {"atom": "O242", "bonds_angstrom": {"C264": 1.359, "Hf179": 2.232, "Hf147": 2.254, "In17": 2.404}, "bond_angles_degrees": [89.8, 104.4, 104.9, 115.2, 117.2, 122.5], "iao_charge": -0.56, "iao_charge_in_the_clean_stack": -0.9}, {"atom": "Zn54", "bonds_angstrom": {"O260": 1.944, "O99": 1.997, "O69": 2.081, "O206": 2.13}, "bond_angles_degrees": [77.4, 78.2, 83.0, 121.3, 135.1, 141.8], "iao_charge": 1.51, "iao_charge_in_the_clean_stack": 1.54}, {"atom": "O255", "bonds_angstrom": {"C264": 1.244, "Hf151": 2.171}, "bond_angles_degrees": [138.5], "iao_charge": -0.47, "iao_charge_in_the_clean_stack": -0.86}, {"atom": "O94", "bonds_angstrom": {"Hf147": 1.934, "Hf171": 1.939}, "bond_angles_degrees": [133.5], "iao_charge": -0.69, "iao_charge_in_the_clean_stack": -0.71}, {"atom": "Hf178", "bonds_angstrom": {"O258": 2.036, "O194": 2.06, "O205": 2.092, "O224": 2.137, "O229": 2.149, "O72": 2.274, "O237": 2.321}, "iao_charge": 1.52, "iao_charge_in_the_clean_stack": 1.52}, {"atom": "Hf147", "bonds_angstrom": {"O94": 1.934, "O224": 2.107, "O99": 2.126, "O69": 2.161, "O202": 2.202, "O242": 2.254, "O229": 2.299}, "iao_charge": 1.47, "iao_charge_in_the_clean_stack": 1.51}], "new_bonds_angstrom": {"Zn45–C264": 2.1, "Hf151–O231": 2.79, "Hf171–O227": 2.39, "Hf179–O198": 2.78, "O242–C264": 1.36, "O255–C264": 1.24}, "broken_bonds_angstrom": {"Zn45–O242": 2.55, "Zn54–O255": 2.87, "O94–Hf178": 3.12, "Hf147–O255": 2.91}, "largest_move_of_a_host_atom_angstrom": {"within 5 Å": 0.69, "beyond": 0.58}, "localised_orbitals": [{"eV": 0.31, "spin": "both", "filling": 1.0, "share_on_the_near_atoms": 0.86, "largest_shares": {"C264": 0.32, "O255": 0.14, "O242": 0.1, "Zn45": 0.09}}, {"eV": 5.18, "spin": "both", "filling": 0.0, "share_on_the_near_atoms": 0.51, "largest_shares": {"C264": 0.24, "O255": 0.08, "Hf151": 0.05}}], "included_correction_for_periodic_images_eV": 0.23, "near_atoms_angstrom": {"O257": [-0.16, -0.97, -0.12], "Zn45": [1.19, 0.44, 0.12], "In18": [-1.82, 0.16, 0.55], "C264": [0.6, 1.62, -1.5], "Zn41": [0.36, -2.49, 1.15], "O249": [1.14, 2.4, 0.99], "Hf183": [0.07, -2.16, -1.96], "O263": [-2.49, 1.01, -1.32], "O198": [3.04, -0.15, 0.11], "O222": [0.45, -1.05, 2.84], "O108": [1.02, -0.57, -2.86], "O255": [-0.21, 2.35, -2.11], "O242": [1.88, 1.89, -1.86], "O197": [-3.06, -1.34, -0.14], "O244": [1.22, -3.14, -0.53], "Zn65": [0.35, 0.7, 3.7], "Hf179": [3.09, 0.18, -2.65], "Hf151": [-2.22, 2.23, -2.91], "In17": [2.69, 3.37, -0.15], "O224": [1.17, 2.13, -4.65], "O99": [1.27, 4.81, -1.92], "Hf147": [2.13, 3.53, -3.39], "O237": [2.94, -0.5, -4.57], "O260": [-2.29, 4.35, -2.58], "O202": [3.76, 3.63, -1.91], "O229": [3.6, 1.83, -3.86], "Zn54": [-0.52, 5.13, -2.76], "O69": [0.67, 4.74, -4.43], "O206": [-1.47, -4.73, -4.29], "O72": [1.12, 0.11, -6.51], "Hf178": [2.82, 1.45, -5.83], "O94": [3.44, 4.26, -4.61], "O194": [1.85, 2.76, -7.09], "O258": [3.64, 0.05, -7.06], "O205": [4.56, 2.41, -6.47], "Hf171": [4.7, -5.27, -4.5]}}, "change of HSE06's formation energy in a cell of twice the area, eV": -0.06, "higher_forms_without_the_electronic_search": {"r²SCAN": [{"eV_higher": 0.14, "net_spin_moment_mu_B": 0, "new_bonds_angstrom": {"Zn54–O120": 2.19, "Hf147–C264": 2.31, "Hf171–O227": 2.41, "O242–C264": 1.37, "O255–C264": 1.24}, "broken_bonds_angstrom": {"Zn54–O69": 2.5, "Zn54–O255": 3.68, "Hf146–O224": 2.85, "Hf147–O242": 3.14, "Hf147–O255": 3.23}}, {"eV_higher": 0.22, "net_spin_moment_mu_B": 0, "new_bonds_angstrom": {"Zn45–C264": 2.13, "Zn60–O74": 2.12, "Hf151–O231": 2.42, "Hf171–O227": 2.48, "Hf179–O198": 2.39, "O255–C264": 1.28, "O263–C264": 1.34}, "broken_bonds_angstrom": {"Zn54–O255": 2.81, "Zn60–O223": 2.7, "O94–Hf178": 3.08, "Hf147–O255": 3.12}}, {"eV_higher": 0.29, "net_spin_moment_mu_B": 0, "new_bonds_angstrom": {"In18–O226": 2.16, "In18–C264": 2.16, "Zn51–O93": 2.15, "Zn51–O110": 2.15, "Zn52–O126": 2.3, "Zn54–O120": 2.16, "Zn60–O74": 2.1, "Hf183–O197": 2.32, "O197–C264": 1.26, "O257–C264": 1.3}, "broken_bonds_angstrom": {"In18–O197": 2.88, "In18–O257": 3.19, "Zn30–O126": 3.25, "Zn51–O197": 4.49, "Zn51–O226": 3.24, "Zn58–O197": 2.49, "Zn60–O223": 2.89, "Hf148–O197": 3.17}}, {"eV_higher": 0.46, "net_spin_moment_mu_B": 0, "new_bonds_angstrom": {"In18–C264": 2.29, "Zn41–O197": 2.27, "Zn45–O108": 1.93, "Zn45–O255": 1.96, "Zn45–O263": 2.02, "Zn51–O257": 2.03, "Zn58–O257": 1.94, "Zn60–O74": 2.04, "Hf148–O257": 2.19, "Hf155–O202": 2.38, "Hf171–O227": 2.31, "Hf179–O198": 2.12, "Hf183–O197": 2.67, "Hf183–O253": 2.29, "O197–C264": 1.23, "O222–C264": 1.35}, "broken_bonds_angstrom": {"Ga3–O67": 2.86, "In18–O197": 3.06, "Zn41–O222": 3.32, "Zn41–O257": 4.17, "Zn45–O198": 3.92, "Zn45–O249": 2.99, "Zn45–O257": 4.07, "Zn51–O197": 5.01, "Zn58–O197": 3.49, "Zn60–O222": 2.91, "Zn60–O223": 3.04, "O119–Hf171": 3.42, "Hf148–O197": 5.28, "Hf160–O227": 3.25, "Hf166–O207": 2.89, "Hf180–O253": 2.88, "Hf183–O257": 4.25}}, {"eV_higher": 0.6, "net_spin_moment_mu_B": 0, "new_bonds_angstrom": {"Zn45–O222": 2.11, "Zn60–O74": 2.15, "Hf151–C264": 2.33, "Hf171–O227": 2.37, "O242–C264": 1.36, "O255–C264": 1.25}, "broken_bonds_angstrom": {"Zn45–O242": 3.14, "Zn54–O255": 2.82, "Zn60–O222": 2.86, "Zn60–O223": 2.66, "O94–Hf178": 3.11, "Hf147–O255": 3.49}}, {"eV_higher": 1.2, "net_spin_moment_mu_B": 0, "new_bonds_angstrom": {"In18–C264": 2.34, "Zn41–O121": 2.09, "Zn45–O108": 1.96, "Zn60–O74": 2.04, "Hf179–O198": 2.27, "O222–C264": 1.35, "O257–C264": 1.22}, "broken_bonds_angstrom": {"In18–O257": 3.18, "Zn41–O222": 4.03, "Zn41–O257": 3.31, "Zn60–O223": 3.28, "O108–Hf146": 3.38, "O119–Hf171": 3.23, "Hf178–O237": 2.96, "Hf183–O257": 3.51}}]}}, {"charge": "+1", "formation_energy_eV": {"HSE06": 1.14, "HISS": 0.58, "r²SCAN": 1.92}, "in_HSE06": {"net_spin_moment_mu_B": 1, "atoms": [{"atom": "C264", "bonds_angstrom": {"O197": 1.182, "Zn45": 2.013, "In18": 2.294}, "bond_angles_degrees": [98.9, 121.5, 131.9], "iao_charge": -0.07}, {"atom": "In18", "bonds_angstrom": {"O126": 2.059, "O257": 2.124, "O252": 2.146, "O263": 2.182, "O226": 2.269, "C264": 2.294}, "iao_charge": 0.94, "iao_charge_in_the_clean_stack": 1.07}, {"atom": "O197", "bonds_angstrom": {"C264": 1.182, "Hf183": 2.356}, "bond_angles_degrees": [132.4], "iao_charge": -0.33, "iao_charge_in_the_clean_stack": -1.1}, {"atom": "Zn41", "bonds_angstrom": {"O244": 1.886, "O223": 1.897, "O73": 1.983}, "bond_angles_degrees": [97.5, 115.7, 139.7], "iao_charge": 1.5, "iao_charge_in_the_clean_stack": 1.51}, {"atom": "O222", "bonds_angstrom": {"Ga5": 1.846, "Zn65": 1.916, "Zn60": 2.047}, "bond_angles_degrees": [95.3, 109.8, 119.2], "iao_charge": -1.14, "iao_charge_in_the_clean_stack": -1.16}, {"atom": "O257", "bonds_angstrom": {"Zn58": 1.96, "Zn51": 2.001, "In18": 2.124, "Hf148": 2.222}, "bond_angles_degrees": [84.6, 91.2, 97.4, 104.8, 128.9, 136.9], "iao_charge": -1.09, "iao_charge_in_the_clean_stack": -1.07}, {"atom": "Zn45", "bonds_angstrom": {"O255": 1.91, "O242": 1.946, "C264": 2.013, "O249": 2.051}, "bond_angles_degrees": [86.7, 90.3, 95.4, 114.4, 118.9, 140.2], "iao_charge": 1.51, "iao_charge_in_the_clean_stack": 1.5}, {"atom": "O198", "bonds_angstrom": {"Zn42": 1.888, "Zn38": 1.944, "Hf179": 2.183}, "bond_angles_degrees": [94.8, 111.8, 120.2], "iao_charge": -1.18, "iao_charge_in_the_clean_stack": -1.37}], "new_bonds_angstrom": {"In18–O226": 2.27, "In18–C264": 2.29, "Zn45–O255": 1.91, "Zn45–C264": 2.01, "Zn51–O257": 2.0, "Zn58–O257": 1.96, "Zn61–O134": 2.26, "Hf148–O257": 2.22, "Hf179–O198": 2.18, "Hf183–O197": 2.36, "O197–C264": 1.18}, "broken_bonds_angstrom": {"In18–O197": 3.08, "Zn41–O222": 2.76, "Zn41–O257": 3.98, "Zn45–O198": 3.72, "Zn45–O257": 4.46, "Zn51–O197": 4.61, "Zn58–O197": 3.21, "Hf148–O197": 4.51, "Hf183–O257": 4.02}, "largest_move_of_a_host_atom_angstrom": {"within 5 Å": 3.03, "beyond": 0.6}, "hirshfeld_spins": {"C264": 0.38, "O197": 0.22, "Zn45": 0.12, "In18": 0.11}, "hyperfine_couplings_MHz": [{"atom": "In18", "isotope": "In-115", "isotropic": 679.1, "principal_values": [628.3, 630.7, 778.2]}, {"atom": "Zn45", "isotope": "Zn-67", "isotropic": 173.0, "principal_values": [162.7, 163.5, 192.7]}, {"atom": "C264", "isotope": "C-13", "isotropic": 2.7, "principal_values": [-46.6, -46.2, 100.8]}, {"atom": "O197", "isotope": "O-17", "isotropic": -19.3, "principal_values": [-99.0, 19.0, 22.1]}], "localised_orbitals": [{"eV": 1.09, "spin": "up", "filling": 1.0, "share_on_the_near_atoms": 0.92, "largest_shares": {"C264": 0.39, "O197": 0.2, "Zn45": 0.09, "In18": 0.07}}, {"eV": 3.38, "spin": "down", "filling": 0.0, "share_on_the_near_atoms": 0.58, "largest_shares": {"C264": 0.22, "O197": 0.11, "In18": 0.07, "Zn45": 0.07}}, {"eV": 4.01, "spin": "up", "filling": 0.0, "share_on_the_near_atoms": 0.56, "largest_shares": {"C264": 0.3, "O197": 0.11}}, {"eV": 4.14, "spin": "up", "filling": 0.0, "share_on_the_near_atoms": 0.44, "largest_shares": {"C264": 0.23, "O197": 0.08}}], "included_correction_for_periodic_images_eV": 0.06, "near_atoms_angstrom": {"C264": [-0.21, 0.08, 0.06], "O197": [0.07, -1.06, -0.16], "Zn45": [0.3, 1.78, -0.89], "In18": [-2.29, 0.69, 0.8], "O108": [0.98, -0.5, -2.7], "O263": [-2.33, 1.19, -1.32], "O249": [0.9, 2.77, 0.81], "O222": [0.4, -1.01, 2.94], "Hf183": [0.25, -2.29, -2.15], "O257": [-2.98, -1.13, -0.06], "O242": [2.13, 1.81, -1.56], "Zn41": [0.36, -3.01, 1.04], "O198": [3.31, -0.27, -0.14], "O244": [1.25, -3.3, -0.59], "O223": [-1.41, -2.96, 1.74], "O255": [-0.17, 2.8, -2.43], "O126": [-2.25, 2.67, 1.35], "Zn65": [0.29, 0.76, 3.67], "Hf179": [3.13, 0.14, -2.28], "Zn58": [-2.47, -3.02, -0.01], "O252": [-2.89, -0.24, 2.64], "Zn60": [-1.55, -1.5, 3.34], "Hf148": [-4.05, -0.02, -1.66], "Ga5": [1.53, -2.23, 3.72], "Zn42": [4.21, -1.9, 0.18], "O226": [-4.52, 0.93, 0.47], "Zn51": [-4.25, -1.16, 1.48], "Zn38": [4.51, 0.8, 0.96], "O73": [1.25, -3.74, 2.65]}}, "change of HSE06's formation energy in a cell of twice the area, eV": 0.08, "higher_forms_without_the_electronic_search": {"r²SCAN": [{"eV_higher": 0.35, "net_spin_moment_mu_B": 1, "new_bonds_angstrom": {"Ga2–Zn45": 2.55, "In17–O231": 2.14, "In18–C264": 2.17, "Zn45–O99": 2.25, "Zn45–O255": 1.95, "Hf171–O202": 2.23, "Hf179–O198": 2.03, "Hf179–O249": 2.61, "Hf181–O237": 2.33, "O249–C264": 1.24, "O257–C264": 1.29}, "broken_bonds_angstrom": {"Ga2–O249": 3.39, "In17–O249": 4.11, "In18–O257": 2.88, "Zn23–O249": 3.54, "Zn45–O198": 4.25, "Zn45–O257": 4.16, "Zn63–O215": 3.14, "O119–Hf171": 3.08, "Hf179–O237": 3.31}}, {"eV_higher": 0.48, "net_spin_moment_mu_B": 1, "new_bonds_angstrom": {"In18–O226": 2.3, "In18–C264": 2.3, "Zn45–C264": 1.97, "O257–C264": 1.19}, "broken_bonds_angstrom": {"In18–O257": 2.88, "Zn41–O222": 2.98, "Zn41–O257": 2.53, "Zn45–O257": 2.77, "Zn51–O226": 2.47}}]}}, {"charge": "0", "formation_energy_eV": {"HSE06": 3.16, "HISS": 3.33, "r²SCAN": 3.15}, "in_HSE06": {"net_spin_moment_mu_B": 0, "atoms": [{"atom": "C264", "bonds_angstrom": {"O249": 1.23, "O257": 1.282, "In18": 2.178}, "bond_angles_degrees": [110.0, 118.7, 129.1], "iao_charge": 0.32}, {"atom": "Ga2", "bonds_angstrom": {"O121": 1.815, "O126": 1.908, "O215": 2.006, "Zn45": 2.399}, "bond_angles_degrees": [98.5, 104.7, 109.3, 113.8, 114.1, 114.9], "iao_charge": 0.28, "iao_charge_in_the_clean_stack": 1.0}, {"atom": "O249", "bonds_angstrom": {"C264": 1.23, "Zn45": 2.121, "Hf179": 2.465}, "bond_angles_degrees": [105.1, 118.2, 134.7], "iao_charge": -0.53, "iao_charge_in_the_clean_stack": -1.04}, {"atom": "In17", "bonds_angstrom": {"O105": 2.065, "O189": 2.117, "O231": 2.14, "O242": 2.148, "O202": 2.229}, "iao_charge": 1.08, "iao_charge_in_the_clean_stack": 1.13}, {"atom": "In18", "bonds_angstrom": {"O126": 2.108, "O197": 2.145, "O252": 2.177, "C264": 2.178, "O263": 2.204}, "iao_charge": 0.86, "iao_charge_in_the_clean_stack": 1.07}, {"atom": "O257", "bonds_angstrom": {"C264": 1.282, "Zn41": 2.077, "Hf183": 2.13}, "bond_angles_degrees": [101.2, 123.4, 132.8], "iao_charge": -0.61, "iao_charge_in_the_clean_stack": -1.07}, {"atom": "Zn23", "bonds_angstrom": {"O189": 1.966, "O107": 1.966, "O215": 1.989, "O221": 2.252}, "bond_angles_degrees": [84.0, 87.9, 99.2, 105.3, 105.7, 165.2], "iao_charge": 1.48, "iao_charge_in_the_clean_stack": 1.51}, {"atom": "Zn45", "bonds_angstrom": {"O255": 2.011, "O242": 2.026, "O249": 2.121, "Ga2": 2.399}, "bond_angles_degrees": [70.9, 88.0, 93.6, 104.4, 124.1, 147.9], "iao_charge": 1.3, "iao_charge_in_the_clean_stack": 1.5}], "new_bonds_angstrom": {"Ga2–Zn45": 2.4, "In17–O231": 2.14, "In18–C264": 2.18, "Zn45–O255": 2.01, "Hf155–O202": 2.79, "Hf171–O202": 2.24, "Hf179–O198": 2.02, "Hf179–O249": 2.47, "Hf181–O237": 2.31, "O249–C264": 1.23, "O257–C264": 1.28}, "broken_bonds_angstrom": {"Ga2–O249": 3.57, "In17–O249": 4.17, "In18–O257": 2.88, "Zn23–O249": 3.79, "Zn45–O198": 4.12, "Zn45–O257": 4.1, "O119–Hf171": 3.13, "Hf179–O237": 3.29, "Hf181–O251": 2.9}, "largest_move_of_a_host_atom_angstrom": {"within 5 Å": 2.42, "beyond": 1.28}, "localised_orbitals": [{"eV": 0.98, "spin": "both", "filling": 1.0, "share_on_the_near_atoms": 0.34, "largest_shares": {"Zn45": 0.23, "Ga2": 0.22, "O121": 0.09, "O126": 0.09}}], "included_correction_for_periodic_images_eV": 0.0, "near_atoms_angstrom": {"C264": [0.0, 0.0, 0.0], "O249": [0.93, 0.69, -0.42], "O257": [-0.02, -1.25, -0.29], "In18": [-1.95, 0.62, 0.73], "Zn45": [0.65, 2.79, -0.5], "Zn41": [0.42, -2.75, 1.08], "O222": [0.48, -1.08, 2.86], "O197": [-2.91, -1.09, -0.15], "O108": [1.12, -0.6, -2.86], "Hf183": [0.16, -2.31, -2.13], "O263": [-2.59, 1.43, -1.22], "O198": [3.32, -0.27, 0.13], "Hf179": [2.94, 0.26, -1.78], "O255": [-0.13, 2.75, -2.35], "O242": [2.44, 2.33, -1.32], "O244": [1.24, -3.36, -0.58], "Zn65": [0.4, 0.72, 3.56], "Ga2": [-0.6, 3.3, 1.48], "O126": [-2.35, 2.54, 1.5], "O252": [-2.76, -0.23, 2.57], "O215": [0.25, 2.66, 3.18], "Zn23": [2.12, 2.77, 2.52], "O189": [3.78, 2.63, 1.47], "O221": [2.49, 1.11, 4.0], "In17": [3.95, 3.56, -0.42], "O121": [-1.07, 5.05, 1.67], "O105": [2.87, 5.17, 0.29], "O202": [3.73, 4.15, -2.56], "O107": [2.87, 4.39, 3.34], "O231": [-5.08, 3.46, -1.27]}}, "change of HSE06's formation energy in a cell of twice the area, eV": -0.18, "higher_forms_without_the_electronic_search": {"r²SCAN": [{"eV_higher": 0.49, "net_spin_moment_mu_B": 0, "new_bonds_angstrom": {"In18–O226": 2.45, "In18–C264": 2.17, "Zn41–O197": 2.09, "Zn45–O255": 1.92, "Zn45–C264": 1.9, "Zn51–O257": 1.99, "Zn58–O257": 1.95, "Zn61–O134": 2.24, "Hf148–O257": 2.18, "Hf179–O198": 2.18, "Hf183–O197": 2.21, "O197–C264": 1.25}, "broken_bonds_angstrom": {"Ga3–O67": 2.79, "In18–O197": 2.98, "Zn41–O257": 3.85, "Zn45–O198": 3.61, "Zn45–O257": 4.42, "Zn51–O197": 4.62, "Zn58–O197": 3.17, "Hf148–O197": 4.45, "Hf183–O257": 3.95}}, {"eV_higher": 0.92, "net_spin_moment_mu_B": 0, "new_bonds_angstrom": {"In18–O226": 2.44, "In18–C264": 2.18, "Zn45–C264": 1.9, "Hf179–O198": 2.62, "O257–C264": 1.25}, "broken_bonds_angstrom": {"Ga3–O67": 2.65, "In18–O257": 2.8, "Zn41–O222": 2.7, "Zn45–O257": 2.75}}]}}], "charges_tried_and_not_held": {"r²SCAN": {"−1": "an electron lay in the stack's own empty states, wholly or in part"}}, "agreement_of_the_functionals": {"formation_energies_of_one_sign": "5 of 5"}, "run_times": ["r²SCAN relaxation in our DFT code (263 atoms): 108 s on 16 vCPUs (AMD EPYC).", "search of the defect's forms with the learned potential PET-MAD, 2 runs (264 atoms): 344 to 618 s each on 16 vCPUs (AMD EPYC, Intel Xeon).", "r²SCAN single point with a search for lower states in our DFT code (263 atoms): 173 s on 32 vCPUs (AMD EPYC).", "r²SCAN rough single points on the proposed forms in our DFT code, 8 runs (264 atoms): 243 to 339 s each on 16 vCPUs (AMD EPYC 9755, Intel Xeon 6975P-C).", "r²SCAN relaxation in our DFT code, 38 runs (263 to 264 atoms): 16 to 62 s each on one H100.", "relaxations with a learned potential, and not DFT, 10 runs (264 atoms): 5 to 24 s each on one shared H100.", "r²SCAN single point with a search for lower states in our DFT code, 8 runs (264 atoms): 18 to 33 s each on one H100.", "HSE06 relaxation in our DFT code, 2 runs (263 to 526 atoms): 42 to 44 s each on one H200.", "HSE06 single point with a search for lower states in our DFT code (263 atoms): 1,211 s on 32 vCPUs (AMD EPYC).", "HSE06 relaxation in our DFT code, 11 runs (264 to 527 atoms): 26 to 177 s each on one H100.", "HSE06 single point with a search for lower states in our DFT code, 9 runs (264 atoms): 59 to 180 s each on one H100.", "HISS single point with a search for lower states in our DFT code, 5 runs (264 atoms): 73 to 87 s each on one H100.", "HISS single point with a search for lower states in our DFT code (263 atoms): 1,617 s on 32 vCPUs (AMD EPYC).", "TASK single point with a search for lower states in our DFT code, 5 runs (264 atoms): 20 to 23 s each on one H100.", "TASK single point with a search for lower states in our DFT code (263 atoms): 174 s on 32 vCPUs (AMD EPYC)."]}